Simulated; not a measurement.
{"formula": "YCrSe3", "space_group": "Pnma", "property": "altermagnetism and spin splitting", "method": {"name": "r²SCAN", "program": "dft", "known_error": "Its classing of a given order agreed with a second analysis for all 137 antiferromagnets in our tests, and r²SCAN overstated the largest splitting by 40% in the one metal that we set against photoemission (Yang et al., arXiv:2405.12575)."}, "notes": ["These values belong to the calculated collinear order, which may well not be the real one, and another order would have others.", "The remaining notes are on the crystal's structure and ground state.", "r²SCAN can choose the wrong magnetic order, or give one to a crystal that really has none."], "caution": "Some of these results are doubtful; see the notes after them.", "values": {"is_altermagnet": true, "largest_spin_moment_within_a_sphere_μB": 2.89, "wave_type": "d", "mean_splitting_in_the_top_1_eV_of_filled_states_eV": 0.028, "mean_splitting_in_the_bottom_1_eV_of_empty_states_eV": 0.017, "largest_splitting_in_those_filled_states_eV": 0.265, "is_clearly_below_other_sorts_of_order": false, "best_other_order_less_best_altermagnet_meV_per_magnetic_atom": 0.4}, "structure": {"cell": {"a": 8.467, "b": 3.861, "c": 13.184}, "sites": [["Y", "4c", 0.0586, 0.25, 0.1744], ["Cr", "4c", 0.3313, 0.25, 0.9553], ["Se", "4c", 0.1995, 0.25, 0.7841], ["Se", "4c", 0.3472, 0.25, 0.5165], ["Se", "4c", 0.5042, 0.25, 0.1077]], "relaxed_in": "r²SCAN", "starting_structure": "a guess, made by putting other elements into another crystal's structure, and relaxing or resizing it with learned potentials"}, "ground_state": {"method": "r²SCAN", "program": "dft", "energy_above_hull_meV_per_atom": 55, "magnetic_order": "antiferromagnetic", "kind_of_order_is_decided_in_this_method": false}, "notes_on_the_results": {"notes": ["In the calculated order, spins are parallel out to 6.56 Å, and opposed in all of the Cr–Cr pairs at 6.87 Å and in all at 7.01 Å. The real crystal's pattern can be another.", "It is an altermagnet, of d-wave type. No translation or inversion takes one spin's atoms to the other's, but a twofold screw rotation does. So the two spins' bands are split, with a sign that changes across two surfaces through Γ. Of the orders that were searched, the best that isn't an altermagnet lies within 1 meV per Cr of it, which is too close to rank. An order that alternates from cell to cell is no altermagnet. For each of the 7 distinct ways to double the cell, the one that is most like this order was also run, with no atom moved from this order's own relaxed structure. The lowest of those, which alternates across the (001) planes, lies within 1 meV per Cr of it, which is too close to rank. The energy that is given for the best other order counts the lowest of the doubled cells too.", "The splittings leave out spin–orbit coupling, and are between each band and the same band of the other spin at its k-point. A mean splitting is over a mesh of 251 k-points that is skewed to keep off the planes where symmetry allows no splitting. The largest splitting found in the top 1 eV of the filled states is 0.27 eV, between −0.89 and −0.62 eV from the valence top, at a point near k = (0.38, 0.02, 0.19). Bands are paired in order of energy, which understates a splitting where they cross. Here k is in the reciprocal axes of the conventional cell.", "The remaining notes are on the crystal's structure and ground state.", "The magnetic order is undecided, since the lowest states are too close to rank with confidence.", "The gap depends on the order: in r²SCAN and on the same k-points, another state, with a net moment of 3.0 μB per formula unit, has a gap that is 0.23 eV narrower.", "Without a U, the gap in r²SCAN of a compound with moments on an open d shell can be several times too narrow."]}, "run_times": {"this_property": ["r²SCAN single point with band energies (20 atoms, 84 k-points, bands at 125 k-points, spin-polarised): 62 s on 16 vCPUs (AMD EPYC).", "r²SCAN single point, 8 runs (spin-polarised): from 18 s (20 atoms, 48 k-points) to 36 s (40 atoms, 24 k-points) on 16 vCPUs (AMD EPYC), summing to 3.6 min.", "Together these used 74 vCPU-minutes."]}}